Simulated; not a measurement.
{"material": "amorphous Al₅₀Y₂₈Sc₁₃La₉ oxide", "family": "amorphous high-κ oxides", "design": {"base": "Al", "second": "La", "second_percent": 9, "third": "Y", "third_percent": 28, "fourth": "Sc", "fourth_percent": 13, "nitrogen": 0}, "nominal_atomic_percent": {"Al": 20.0, "La": 3.6, "O": 60.0, "Sc": 5.2, "Y": 11.2}, "method": "One cell of this glass, which learned potentials quenched from the melt and DFT then relaxed. One cell's values scatter about the glass's. Springs kept the hot anions from pairing. So fast a quench leaves more disorder than a real glass has, and the composition may really crystallise or unmix. VASP then calculated the cells in r²SCAN+rVV10 at one k-point, without spin. A learned potential proposes how the ions follow a strain or a field, and directions in which it slides are pinned. That can leave one cell's modulus a fifth too high. The moduli are Voigt's averages, an upper bound. Neighbours are counted within 1.32 times the cation's usual distance to its three nearest anions, and their means are over the cations. The mean bond length averages each kind of bond's median. The formation energy is from the elements' crystals and molecules, with no correction. The electrons' responses are plain r²SCAN's. The spectrum is of independent electrons on a finer mesh, with the empty bands raised by HSE06's shift. Tauc's line is fitted where α is 30,000 to 200,000 per cm, and no gap is given where it ends well below the cells' lowest transitions. The index is at 633 nm, from ε∞ in a finite field, with that spectrum's dispersion.", "check_against_measurements": {"summary": "Against measurements on dense films and bulk glasses of oxides and oxynitrides, this method's mean error, and its root-mean-square error in a change, were: density 1% low and 5% (45 cases); Young's modulus 18% low and 21% (29 cases); index 1% high and 3% (34 cases); dielectric constant κ 3% low and 37% (76 cases); Tauc gap 13% low and 23% (31 cases, and 1 with no value). Over amorphous materials of all sorts, they were 1% high and 2% for 50 bond lengths, and 1% high and 13% for 53 coordination numbers. No formation energy or thermal conductivity was compared.", "properties": {"density": {"bar": "met", "least_change_taken_as_resolved": "12%"}, "Young's modulus": {"bar": "missed, with an error in a change of 21% (23% among films), against a bar of 11% and 64% for predicting no change", "least_change_taken_as_resolved": "26%"}, "refractive index": {"bar": "missed, with an error in a change of 4.1% among films, against a bar of 3.5% and 19% for predicting no change", "least_change_taken_as_resolved": "7%"}, "dielectric constant κ": {"bar": "missed, with an error in a change of 37% (45% among films), against a bar of 15% and 90% for predicting no change", "least_change_taken_as_resolved": "57%"}, "Tauc gap": {"bar": "missed, with an error in a change of 23%, against a bar of 9% and 39% for predicting no change", "least_change_taken_as_resolved": "26%"}, "mean bond length": {"bar": "missed, with an error in a change of 2.7% among films, against a bar of 2% and 22% for predicting no change", "least_change_taken_as_resolved": "4%"}, "mean coordination number": {"bar": "missed, with an error in a change of 13% (15% among films), against a bar of 10% and 69% for predicting no change", "least_change_taken_as_resolved": "17%"}}}, "atoms_in_the_cell": {"Al": 20, "La": 4, "O": 60, "Sc": 5, "Y": 11}, "density_g_per_cm3": 4.226, "youngs_modulus_gpa": 111.641, "mean_coordination": 5.45, "mean_bond_length_angstrom": 2.117, "formation_energy_ev_per_atom": -3.519, "static_dielectric_constant": 14.287, "refractive_index": 1.858, "tauc_gap_ev": 5.797, "bulk_modulus_gpa": 102.673, "shear_modulus_gpa": 42.327, "electronic_dielectric_constant": 3.374, "hse06_gap_between_levels_at_gamma_ev": 5.302, "failures": [], "structure_from_the_learned_potential": {"cubic_cell_side_angstrom": 10.864, "positions_angstrom": {"Al": [[4.336, 8.343, 8.865], [9.299, 2.599, 2.868], [9.648, 3.942, 0.268], [0.293, 3.838, 8.11], [0.901, 8.009, 1.029], [2.629, 10.496, 10.502], [2.618, 10.415, 4.483], [7.346, 2.076, 5.285], [6.937, 7.4, 4.547], [3.452, 2.51, 4.004], [0.226, 0.846, 9.114], [6.987, 9.611, 8.25], [5.842, 1.751, 8.227], [0.361, 8.153, 4.585], [5.255, 3.963, 6.072], [6.735, 3.014, 0.079], [4.246, 6.21, 4.276], [9.459, 0.286, 7.192], [1.153, 5.641, 10.354], [7.021, 6.854, 9.789]], "La": [[4.083, 8.106, 1.292], [2.708, 1.694, 7.335], [0.323, 0.104, 1.915], [6.196, 4.562, 2.51]], "O": [[4.618, 2.178, 2.692], [8.012, 7.068, 5.909], [2.567, 6.219, 4.663], [10.579, 6.589, 4.106], [6.613, 0.661, 4.623], [0.359, 0.654, 6.853], [9.747, 4.013, 9.376], [7.025, 9.061, 4.153], [4.416, 2.647, 8.69], [2.141, 1.271, 4.397], [8.862, 1.435, 5.91], [7.722, 10.041, 9.807], [6.788, 5.339, 8.874], [9.87, 4.047, 6.665], [9.356, 1.258, 8.654], [6.915, 1.541, 0.951], [9.708, 2.35, 1.152], [10.315, 3.839, 3.656], [5.227, 3.831, 0.355], [5.808, 0.103, 7.779], [2.413, 1.084, 0.581], [7.63, 6.371, 3.329], [4.971, 4.614, 4.454], [2.762, 4.929, 10.689], [10.374, 10.856, 10.579], [10.213, 8.693, 1.468], [4.478, 5.238, 7.158], [6.004, 9.181, 1.525], [8.103, 9.963, 6.855], [3.007, 10.149, 6.224], [1.948, 9.406, 0.841], [0.561, 7.334, 10.307], [0.162, 4.889, 0.797], [4.204, 10.135, 3.774], [5.336, 7.265, 5.272], [0.662, 7.788, 6.342], [6.444, 2.583, 6.739], [10.025, 1.186, 3.648], [1.089, 5.333, 8.601], [5.617, 8.516, 7.641], [4.11, 2.614, 5.653], [8.061, 7.251, 0.208], [1.938, 6.924, 1.833], [6.996, 4.819, 6.154], [2.877, 7.81, 8.048], [1.768, 10.711, 8.981], [1.383, 9.364, 3.825], [7.89, 7.778, 8.472], [1.515, 3.635, 6.615], [7.917, 4.189, 0.673], [5.19, 7.093, 9.897], [4.812, 6.433, 2.636], [1.008, 2.417, 8.947], [8.349, 10.55, 2.359], [4.049, 9.597, 10.033], [7.821, 3.106, 3.872], [10.332, 9.474, 8.092], [2.443, 3.584, 2.988], [9.776, 9.134, 4.926], [7.075, 2.326, 9.365]], "Sc": [[8.538, 10.575, 4.338], [6.364, 6.5, 7.095], [8.446, 0.832, 10.556], [9.368, 8.3, 6.74], [1.551, 9.297, 7.455]], "Y": [[7.974, 8.39, 2.037], [2.174, 6.0, 6.798], [8.991, 5.202, 4.846], [0.144, 2.326, 5.316], [9.589, 8.647, 10.043], [5.341, 9.856, 5.668], [1.121, 5.309, 2.962], [4.474, 4.834, 9.382], [8.132, 3.762, 7.97], [3.203, 2.994, 1.034], [5.953, 0.271, 2.485]]}}, "structure_relaxed_by_dft": {"cubic_cell_side_angstrom": 10.858, "positions_angstrom": {"Al": [[4.338, 8.339, 8.877], [9.293, 2.599, 2.864], [9.64, 3.949, 0.265], [0.306, 3.842, 8.097], [0.897, 7.997, 1.018], [2.62, 10.493, 10.496], [2.621, 10.406, 4.477], [7.337, 2.072, 5.291], [6.926, 7.392, 4.537], [3.453, 2.508, 4.004], [0.217, 0.848, 9.111], [6.976, 9.614, 8.241], [5.838, 1.746, 8.222], [0.359, 8.153, 4.593], [5.248, 3.952, 6.073], [6.726, 3.02, 0.071], [4.24, 6.204, 4.273], [9.464, 0.277, 7.181], [1.155, 5.635, 10.353], [7.021, 6.844, 9.783]], "La": [[4.077, 8.143, 1.339], [2.709, 1.681, 7.337], [0.306, 0.093, 1.918], [6.189, 4.543, 2.516]], "O": [[4.626, 2.188, 2.693], [7.998, 7.067, 5.903], [2.559, 6.222, 4.657], [10.565, 6.595, 4.106], [6.606, 0.654, 4.63], [0.368, 0.656, 6.838], [9.757, 4.025, 9.368], [7.035, 9.054, 4.155], [4.411, 2.641, 8.687], [2.144, 1.267, 4.382], [8.858, 1.433, 5.905], [7.709, 10.044, 9.795], [6.786, 5.332, 8.863], [9.877, 4.051, 6.665], [9.348, 1.264, 8.638], [6.91, 1.551, 0.951], [9.701, 2.356, 1.149], [10.306, 3.84, 3.652], [5.221, 3.839, 0.353], [5.795, 0.101, 7.761], [2.403, 1.078, 0.596], [7.62, 6.353, 3.327], [4.955, 4.609, 4.458], [2.751, 4.903, 10.692], [10.355, 10.853, 10.567], [10.21, 8.685, 1.468], [4.478, 5.231, 7.154], [6.016, 9.182, 1.528], [8.09, 9.958, 6.845], [3.004, 10.144, 6.217], [1.933, 9.396, 0.827], [0.552, 7.326, 10.288], [0.158, 4.892, 0.802], [4.203, 10.113, 3.753], [5.328, 7.262, 5.269], [0.653, 7.779, 6.351], [6.439, 2.582, 6.745], [10.021, 1.19, 3.645], [1.121, 5.324, 8.6], [5.62, 8.502, 7.649], [4.121, 2.589, 5.65], [8.068, 7.248, 0.205], [1.941, 6.911, 1.81], [6.994, 4.806, 6.139], [2.878, 7.813, 8.054], [1.754, 10.702, 8.98], [1.382, 9.356, 3.825], [7.903, 7.772, 8.466], [1.527, 3.632, 6.607], [7.909, 4.191, 0.666], [5.192, 7.087, 9.903], [4.815, 6.433, 2.635], [1.003, 2.414, 8.935], [8.355, 10.549, 2.354], [4.046, 9.6, 10.038], [7.813, 3.089, 3.865], [10.316, 9.498, 8.073], [2.447, 3.591, 2.998], [9.78, 9.149, 4.944], [7.071, 2.316, 9.363]], "Sc": [[8.537, 10.575, 4.342], [6.36, 6.484, 7.083], [8.431, 0.838, 10.546], [9.346, 8.29, 6.744], [1.545, 9.29, 7.454]], "Y": [[7.979, 8.377, 2.039], [2.178, 6.005, 6.794], [8.982, 5.201, 4.841], [0.157, 2.326, 5.307], [9.577, 8.65, 10.033], [5.348, 9.842, 5.658], [1.118, 5.311, 2.962], [4.458, 4.84, 9.381], [8.141, 3.75, 7.964], [3.199, 2.993, 1.033], [5.96, 0.283, 2.484]]}}, "run_times": ["melt and quench on the learned potential PET-MAD-S 1.6 (with VASP's single points, to correct its pressure), 6 runs (100 atoms): 7,081 to 7,346 s each on 4 vCPUs (AMD EPYC).", "r²SCAN+rVV10 relaxation in VASP, 6 runs (100 atoms): 462 to 2,077 s each on 16 vCPUs (AMD EPYC).", "r²SCAN response to a field in VASP, 4 runs (100 atoms): 1,156 to 3,477 s each on 16 vCPUs (AMD EPYC, Intel Xeon).", "r²SCAN+rVV10 force constants in VASP, 4 runs (100 atoms): 591 to 1,553 s each on 16 vCPUs (AMD EPYC, Intel Xeon).", "r²SCAN+rVV10 elastic constants in VASP, 5 runs (100 atoms): 887 to 1,405 s each on 16 vCPUs (AMD EPYC, Intel Xeon).", "HSE06 levels in VASP, 4 runs (100 atoms): 141 to 358 s each on 16 vCPUs (AMD EPYC, Intel Xeon).", "r²SCAN optical spectrum in VASP, 4 runs (100 atoms): 916 to 1,004 s each on 16 vCPUs (AMD EPYC).", "r²SCAN+rVV10 elastic constants in VASP, with no result: 785 s on 16 vCPUs (Intel Xeon)."]}